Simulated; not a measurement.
{"formula": "IBr3Cl2", "space_group": "C2/c", "property": "Bader charges", "method": {"name": "r²SCAN+rVV10, with Bader's analysis of the density", "program": "our DFT code", "known_error": "In our tests on over 100 crystals, our DFT code's and VASP's mean charges of an element differed by 0.01 e in the median, and by about 0.3 e at most, in perchlorates, where our DFT code's match a calculation with all the electrons."}, "notes": ["Sites are numbered by element in the order of the structure's list, and are given only where an element's atoms differ by 0.05 e or more.", "A Bader charge is not an oxidation state: in a salt it's usually smaller, and in an alloy it also counts how the atoms share the space.", "Our own script averages the atoms' charges, and gives any maximum of the density on a bond between two like atoms of a non-metal or metalloid to those atoms.", "The values leave out spin–orbit coupling.", "The remaining notes are on the crystal's structure and ground state.", "The gap of a halide in r²SCAN+rVV10 is typically 25 to 35% too narrow, by our tests."], "caution": "The crystal's structure or ground state is in some doubt; see the notes after the results.", "values": {"mean_charges_e": {"I": 0.48, "Br": 0.03, "Cl": -0.29}, "charges_of_unlike_sites_e": {"Br1": 0.15, "Br2": -0.03}, "mean_basin_volumes_Å3": {"I": 37.0, "Br": 32.3, "Cl": 29.6}}, "structure": {"cell": {"a": 9.242, "b": 13.978, "c": 7.029, "beta": 121.55}, "sites": [["I", "4e", 0, 0.1911, 0.25], ["Br", "4e", 0, 0.9408, 0.25], ["Br", "8f", 0.1025, 0.3136, 0.074], ["Cl", "8f", 0.2757, 0.0588, 1.0835]], "relaxed_in": "r²SCAN+rVV10", "starting_structure": "a calculated one from the Alexandria database"}, "ground_state": {"method": "r²SCAN+rVV10", "program": "our DFT code", "energy_above_hull_meV_per_atom": 59, "magnetic_order": "none"}, "notes_on_the_results": {"notes": ["The remaining notes are on the crystal's structure and ground state.", "The crystal's relaxation moved far from the starting structure."]}, "run_times": {"this_property": ["Our DFT code, r²SCAN+rVV10 single point with Bader charges (12 atoms, 96 k-points): 12 s on 16 vCPUs (Intel Xeon)."]}}